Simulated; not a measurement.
{"formula": "FeGa3", "space_group": "P4_2/mnm", "property": "an insulator's quasiparticle gap, as photoemission measures it", "method": {"name": "G₀W₀, starting from the crystal as relaxed in r²SCAN", "program": "dft", "settings": {"start": "PBE"}, "as_run": ["G₀W₀ from PBE, by the DFT code, on the structure that r²SCAN relaxed in the DFT code, with the screening's full dependence on frequency and without spin–orbit coupling or phonons."], "by_quantity": ["band gap, least direct gap: G₀W₀ from PBE"], "in_general": "One step of many-body perturbation theory corrects a starting functional's band edges for screened exchange and correlation. Excitons, phonons and spin–orbit coupling, which usually lower absorption edges, are left out. Started from r²SCAN it averaged 0.1 eV above 24 simple solids' measured gaps, and started from HSE06 0.3, scattering by 0.2. Those tests extrapolated the basis, where this calculation takes the DFT code's correction for it, and their errors needn't hold where compact d or f levels form a band edge. The DFT code calculates the quasiparticle levels. Our own scripts extrapolate them in k-points, apply the DFT code's correction for the incomplete basis, interpolate the corrections onto the crystal's denser bands, and for heavy atoms may estimate spin–orbit coupling from its effect in r²SCAN.", "caveats": ["One step of GW depends on its start. From PBE it usually leaves gaps too narrow, most with shallow filled d levels, or where it more than doubles PBE's gap."]}, "notes": ["G₀W₀ from PBE, by the DFT code, on the structure that r²SCAN relaxed in the DFT code, with the screening's full dependence on frequency and without spin–orbit coupling or phonons."], "caution": "Some of these results are doubtful; see the notes after them.", "structure": {"cell": {"a": 6.185, "c": 6.495}, "sites": [["Fe", "4f", 0.157, 0.157, 0], ["Ga", "4c", 0, 0.5, 0], ["Ga", "8j", 0.3447, 0.3447, 0.2637]], "relaxed_in": "r²SCAN", "starting_structure": "a measured one from the Crystallography Open Database"}, "values": {"band_gap_by_G₀W₀_from_PBE_in_eV": 0.59, "least_direct_gap_by_G₀W₀_from_PBE_in_eV": 0.74, "excess_of_the_least_direct_gap_over_the_band_gap_by_G₀W₀_from_PBE_in_eV": 0.14}, "notes_on_the_results": {"notes": ["Band gap by G₀W₀: 0.59 eV, indirect, from A to a point near k = (0, 0, 0.45). The least direct gap is 0.74 eV, at a point near k = (0, 0, 0.39). Here k is in the reciprocal axes of the conventional cell.", "In PBE, G₀W₀'s two edge states lie 0.47 eV apart. With bare exact exchange in place of PBE's exchange and correlation they would lie 5.2 eV apart, so screening takes back 4.6 eV. The quasiparticles' weights Z are 0.70 at the top and 0.71 at the bottom.", "Convergence: 54 k-points, with the screening and the empty bands cut off at 100 eV, give an unconverged 0.49 eV between the final edge states. Extrapolating the mesh, from 32 and 54 points, changes that by −0.01 eV. The DFT code's own correction for the incomplete basis, taken from two further runs on that finer mesh, one without it and one with it and with the program's own choice of bands and screening cutoff, changes those states' separation by +0.11 eV. An edge lies between the mesh's points, where the correction is interpolated. The numerical error is about ±0.28 eV, mostly from the basis. That error's share from the basis isn't measured for this crystal, but is taken as 40% of the correction, and at least 0.25 eV.", "The compact d levels of Fe converge very slowly with the basis in GW, so where they form a band edge, the gap rests on the DFT code's correction for that basis, and may be off by a few tenths of an eV. If the gap lies between d levels of Fe, it is among the least sure in GW, and two starts can differ by over 0.5 eV. Spin–orbit coupling changes r²SCAN's gap by under 0.02 eV."], "on_the_method": {"caveats": ["The compact d levels of Fe converge very slowly with the basis in GW, so where they form a band edge, the gap rests on the DFT code's correction for that basis, and may be off by a few tenths of an eV.", "An edge lies between the mesh's points, where the correction is interpolated. The numerical error is about ±0.28 eV, mostly from the basis. That error's share from the basis isn't measured for this crystal, but is taken as 40% of the correction, and at least 0.25 eV."], "uncertainty_of_the_calculation": {"band gap": "0.28 eV"}}}, "run_times": {"this_calculation": ["G₀W₀@PBE quasiparticle energies with their ground state, 2 runs (16 atoms, 674 bands, 100 eV screening cutoff): 6.2 min (32 k-points) and 13 min (54 k-points) on 16 vCPUs (AMD EPYC).", "G₀W₀@PBE quasiparticle energies without the basis correction, with their ground state (16 atoms, 54 k-points, 674 bands, 100 eV screening cutoff): 93 s on 16 vCPUs (Intel Xeon).", "G₀W₀@PBE quasiparticle energies with the basis correction, with their ground state (16 atoms, 54 k-points, 470 bands, 100 eV screening cutoff): 91 s on 16 vCPUs (Intel Xeon).", "r²SCAN single point with band energies, 2 runs (16 atoms, 5×5×5 k-mesh): 21 s (bands at 4 k-points) and 24 s (bands at 13 k-points) on 4 vCPUs (Intel Xeon).", "r²SCAN+SOC single point with band energies (16 atoms, 54 k-points, with a search for the band edges over many further k-points): 4.4 min on 16 vCPUs (AMD EPYC).", "Together these used 7.1 vCPU-hours."]}}